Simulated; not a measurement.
{"formula": "CoRhNbO6", "space_group": "P4_2nm", "property": "electric field gradients and quadrupole couplings", "method": {"name": "r²SCAN+U (U = 2.3 eV on Co)", "program": "dft", "known_error": "In our tests on 74 crystals, none a known magnet or with a U, 83 quadrupole couplings lay typically 10% from the measured ones, but small ones can be far off, and in four salts with nearly degenerate d orbitals Fe's Mössbauer splittings were mostly 1.6 to 3 times too large."}, "notes": ["The gradients are for atoms at rest. Vzz is the tensor's principal value of largest size. A coupling is the size of eQVzz/h, for the isotope's tabulated quadrupole moment Q (Stone, IAEA, INDC(NDS)-0833, 2021). A site's number counts its element's sites in the structure's order.", "The gradients are those of the magnetic state, whose order, uneven filling of the orbitals or slight distortion can give a site a gradient or an asymmetry that the structure's symmetry forbids. Where it makes a site's atoms differ, the largest is given. An NQR line leaves out the hyperfine field of that order, which would split it.", "The remaining notes are on the crystal's structure and ground state.", "r²SCAN+U can choose the wrong magnetic order, or give one to a crystal that really has none."], "caution": "Some of these results are doubtful; see the notes after them.", "structure": {"cell": {"a": 4.567, "c": 8.885}, "sites": [["Co", "2a", 0, 0, 0], ["Rh", "2a", 0, 0, 0.3366], ["Nb", "2a", 0, 0, 0.6595], ["O", "4c", 0.1905, 0.1905, 0.1635], ["O", "4c", 0.1945, 0.1945, 0.8368], ["O", "4c", 0.2109, 0.2109, 0.5063]], "relaxed_in": "r²SCAN+U (U = 2.3 eV on Co)", "starting_structure": "a calculated one from the Alexandria database"}, "values": {"sites": {"Co": {"Vzz_1e21_V_per_m2": -1.63, "asymmetry": 0.29, "isotope": "59Co", "quadrupole_coupling_size_MHz": 16.5, "highest_NQR_line_MHz": 3.51}, "Rh": {"Vzz_1e21_V_per_m2": -9.19, "asymmetry": 0.37}, "Nb": {"Vzz_1e21_V_per_m2": -0.41, "asymmetry": 0.54, "Vzz_axis": "along c", "isotope": "93Nb", "quadrupole_coupling_size_MHz": 3.21, "highest_NQR_line_MHz": 0.522}, "O1": {"Vzz_1e21_V_per_m2": -8.13, "asymmetry": 0.68, "isotope": "17O", "quadrupole_coupling_size_MHz": 5.04, "highest_NQR_line_MHz": 1.41}, "O2": {"Vzz_1e21_V_per_m2": 8.44, "asymmetry": 0.4, "isotope": "17O", "quadrupole_coupling_size_MHz": 5.22, "highest_NQR_line_MHz": 1.52}, "O3": {"Vzz_1e21_V_per_m2": 8.78, "asymmetry": 0.63, "isotope": "17O", "quadrupole_coupling_size_MHz": 5.43, "highest_NQR_line_MHz": 1.53}}}, "ground_state": {"method": "r²SCAN+U", "program": "dft", "energy_above_hull_meV_per_atom": 80, "magnetic_order": "ferromagnetic"}, "notes_on_the_results": {"notes": ["By Löwdin's projections, Nb's d orbitals hold 3.02 electrons, and dxy + dx²−y² − (dxz + dyz)/2 − dz² is +0.10, with z along the axis of Vzz. These counts move charge from anions to cations, so they compare only between sites with like neighbours, and to about 0.03 electron. A positive imbalance makes Vzz more positive, but uneven p orbitals, which aren't counted, often outweigh it.", "At Co, Rh, O1, O2 and O3, a coarser mesh of k-points may change the gradient by up to a quarter, or by 0.04 × 10²¹ V/m² where it is small.", "The remaining notes are on the crystal's structure and ground state.", "The crystal comes out as a metal with its U, which suits insulators: a U favours moments, and an order of charges or orbitals that would open a gap can be missed.", "The ground state leaves out spin–orbit coupling, which is strong on Rh, and can change or remove the moments, and with them the order and any gap."]}, "run_times": {"this_property": ["r²SCAN+U single point with electric field gradients, 2 runs (18 atoms, spin-polarised): 42 s (486 k-points) and 88 s (980 k-points) on 16 vCPUs (AMD EPYC).", "r²SCAN+U single point (18 atoms, 486 k-points, spin-polarised): 45 s on 16 vCPUs (AMD EPYC).", "Together these used 47 vCPU-minutes."]}}